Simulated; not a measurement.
{"film": "amorphous Si₄O₅N₂", "gas": "He", "method": "Plane-wave PAW DFT in VASP 6.6.1, at Γ, in fixed periodic cells with one neutral molecule or atom of the gas. The learned potential PET-MAD-S 1.6, with D3, proposed the sites and paths, and chose the optimiser's steps. Any structure here was then relaxed on r²SCAN+rVV10's own forces, with a cutoff of 400 eV and VASP's standard PAW datasets for most non-metals. Those settings also gave the vibrations, and leave multiple bonds such as N₂'s about 1% too long. Energies are single points at those structures, with more accurate datasets and a cutoff of 600 eV, in r²SCAN+rVV10, rev-vdW-DF2, PBE0-D3(BJ) and r²SCAN. The last lacks long-range dispersion, and any of them may prefer another site or path than the first's. Spin is assumed to be absent. Energies have no zero-point or thermal term, unless they say so.", "cells": "The film is modelled by 6 periodic cells, with no surface, which were chosen from 32 for a low energy, a wide gap and few dangling bonds. First learned NEP potentials quenched them from the melt at a median of about 4 K/ps and a chosen density, with springs against gas molecules, and the learned PET-MAD-S 1.6 annealed those. r²SCAN, in an earlier build of our DFT code, then aged each by keeping whichever of over 100 local disturbances lowered it, and r²SCAN+rVV10 relaxed it to zero stress. This case tried 5 of them, with their atoms relaxed again in VASP.", "check_against_measurements": "This case has no verdict of its own. r²SCAN+rVV10's medians, with zero-point energy, were compared with measurements by marks that were set beforehand. For He, Ne, H₂, O₂, Ar and N₂ in plain, melt-quenched amorphous SiO₂ they're 0.07 eV from silica glass's heats of solution on average, and five bind too strongly. That passes the mark of 0.1 eV, but is 64% of their mean size, so it shows little more than that they're small. SiO₂ of ordinary density that was built by bond switching does the same.", "known_errors": "These are in r²SCAN+rVV10, with percentages of the values' mean size. A case's cells scatter by 0.12 eV (33%) on average, as a standard deviation, so a median of five is itself rough. In cells of 22 films, nearly all of light elements, eight k-points, relaxing at the final settings, or single points in a second code (our DFT code) each moved the value by at most 0.006 eV (under 2%) on average, as did eight copies of the cell with one molecule, in the learned potential. A harder search from another seed found a site more than 0.05 eV lower in 1 of 30 cells, by 0.38 eV (57% of that one).", "film_alone": {"atoms_in_a_cell": {"N": 20, "O": 50, "Si": 40}, "density_g_per_cm3": 2.5, "median_gap_at_Γ_eV": {"r²SCAN+rVV10": 4.25, "rev-vdW-DF2": 3.69, "PBE0-D3(BJ)": 6.07, "r²SCAN": 4.33}}, "definitions": "A cell's energy of solution is that of moving one molecule or atom from the vacuum to the lowest site found in that cell, and is negative where it binds. The gas has to stay whole, with no new covalent bond, though it may bind to a metal's ion, and H₂O, NH₃, HF and H₂ to any cation. The potential relaxed it from dozens of starts in each cell, and r²SCAN+rVV10 from the lowest few of those. A real film also has rare sites that cells so small lack, which could hold the first of a gas more tightly. The gas's vibrations are harmonic, with the film held. One whose force constant is negative or under 0.05 eV/Å² is listed as soft, and is raised to that wherever it's used. The film's strain energy is that of its atoms as they stand, with the gas taken away, minus the relaxed film's. Two of the film's atoms count as bonded up to 0.33 Å beyond their covalent radii's sum, but not a metal to a metal, Si or Ge, nor two cations that only share an edge. A bond is listed as broken or made only if their distance also changes by more than 0.5 Å.", "cells_with_a_value": 5, "median_energy_of_solution_eV": {"r²SCAN+rVV10": -0.04, "rev-vdW-DF2": -0.05, "PBE0-D3(BJ)": -0.04, "r²SCAN": 0.01}, "methods_with_dispersion_agree": {"on_the_sign": true, "spread_eV": 0.01}, "r²SCAN+rVV10's_median_with_the_gas's_zero-point_energy_eV": -0.02, "by_cell": {"cell 1": {"energy_above_the_free_gas_eV": {"r²SCAN+rVV10": -0.04, "rev-vdW-DF2": -0.06, "PBE0-D3(BJ)": -0.05, "r²SCAN": 0.0}, "r²SCAN+rVV10": {"zero-point_energy_above_the_free_gas's_eV": 0.02, "gas's_wavenumbers_per_cm": ["soft", 80, 130], "nearest_contacts_Å": "He···O 2.94, He···O 3.04, He···O 3.15, He···O 3.19, He···N 3.22, He···O 3.25", "gas's_Bader_charge": -0.01, "from_its_centre_to_the_untouched_film's_nearest_atom_Å": 2.94, "film's_largest_move_Å": "O 0.01", "film's_strain_energy_eV": 0.0, "film's_bonds_changed": "none", "film's_atoms_within_4_Å_of_that_centre": "O -2.09 -0.35 2.04; O 0.46 0.15 -3.00; O 2.29 -1.18 1.80; O -1.10 -2.60 1.50; N 1.61 2.28 -1.60; O 3.21 0.52 -0.03; O 2.21 1.41 2.13; Si -3.02 0.75 1.39; O 0.13 0.15 3.42; Si 3.10 0.20 1.54; O -2.30 2.18 1.44; N -3.54 0.66 -0.24; Si 0.99 1.47 3.16; O 0.06 2.62 2.57; Si 1.53 1.39 -3.09; Si 3.15 1.56 -1.27; Si -1.90 -1.81 2.67; O 0.05 3.97 -0.18"}}, "cell 2": {"energy_above_the_free_gas_eV": {"r²SCAN+rVV10": -0.04, "rev-vdW-DF2": -0.03, "PBE0-D3(BJ)": -0.03, "r²SCAN": 0.01}, "r²SCAN+rVV10": {"zero-point_energy_above_the_free_gas's_eV": 0.02, "gas's_wavenumbers_per_cm": [80, 110, 190], "nearest_contacts_Å": "He···O 2.83, He···O 2.97, He···O 2.99, He···O 3.00, He···O 3.01, He···Si 3.07", "gas's_Bader_charge": -0.01, "from_its_centre_to_the_untouched_film's_nearest_atom_Å": 2.82, "film's_largest_move_Å": "O 0.01", "film's_strain_energy_eV": 0.0, "film's_bonds_changed": "none", "film's_atoms_within_4_Å_of_that_centre": "O -1.19 2.40 -0.92; O -0.41 -1.48 2.54; O 0.51 -2.20 -1.97; O 1.97 -0.46 2.21; O -0.31 0.87 -2.86; Si 0.40 -3.00 -0.55; O 2.03 1.44 -1.83; Si 1.14 -1.85 2.20; N 1.50 -2.62 0.73; O -1.15 -2.94 -0.14; O -2.61 0.49 -1.99; Si -1.61 1.70 -2.36; O 3.30 0.91 0.36; Si 2.75 2.15 -0.56; N 1.53 3.19 0.14; Si -0.11 3.56 -0.53; Si 1.17 1.32 -3.18; Si 3.15 0.60 1.93; O -1.92 0.39 3.26"}}, "cell 3": {"energy_above_the_free_gas_eV": {"r²SCAN+rVV10": -0.04, "rev-vdW-DF2": -0.06, "PBE0-D3(BJ)": -0.05, "r²SCAN": 0.0}, "r²SCAN+rVV10": {"zero-point_energy_above_the_free_gas's_eV": 0.01, "gas's_wavenumbers_per_cm": ["soft", "soft", 110], "nearest_contacts_Å": "He···O 2.93, He···O 3.28, He···O 3.36, He···O 3.39, He···N 3.44, He···Si 3.46", "gas's_Bader_charge": -0.01, "from_its_centre_to_the_untouched_film's_nearest_atom_Å": 2.92, "film's_largest_move_Å": "O 0.01", "film's_strain_energy_eV": 0.0, "film's_bonds_changed": "none", "film's_atoms_within_4_Å_of_that_centre": "O 0.37 0.33 2.88; O -1.92 1.66 2.07; O 0.72 2.93 1.47; O 2.16 0.16 -2.61; N 0.81 -2.07 -2.63; Si -1.18 0.73 3.17; O -2.83 1.94 -0.48; N -2.76 -2.00 0.91; O -1.26 -3.20 -0.95; O -0.32 -3.32 1.55; Si -1.63 -3.28 0.58; Si -0.71 -2.78 -2.40; O 3.77 0.12 -0.46; Si -2.56 2.66 0.96; O -1.98 -0.66 3.21; O -1.81 -1.73 -2.97; O -3.72 -0.44 -1.18; Si 1.27 -0.79 -3.63"}}, "cell 4": {"energy_above_the_free_gas_eV": {"r²SCAN+rVV10": -0.03, "rev-vdW-DF2": -0.03, "PBE0-D3(BJ)": -0.04, "r²SCAN": 0.02}, "r²SCAN+rVV10": {"zero-point_energy_above_the_free_gas's_eV": 0.02, "gas's_wavenumbers_per_cm": [60, 120, 180], "nearest_contacts_Å": "He···O 2.80, He···O 2.89, He···O 2.89, He···O 2.94, He···O 2.97, He···O 3.10", "gas's_Bader_charge": -0.01, "from_its_centre_to_the_untouched_film's_nearest_atom_Å": 2.78, "film's_largest_move_Å": "O 0.02", "film's_strain_energy_eV": 0.0, "film's_bonds_changed": "none", "film's_atoms_within_4_Å_of_that_centre": "O 1.87 1.63 1.28; O -2.89 -0.03 -0.02; O -0.50 -2.60 -1.17; O -1.74 -0.66 -2.27; O 1.04 -2.61 0.97; O -2.05 1.90 1.35; O 1.14 -0.94 -2.78; Si 1.78 0.72 2.64; Si -0.25 -3.28 0.25; Si -2.92 0.22 -1.62; Si -1.79 -2.27 -2.07; N 2.42 -0.91 2.55; Si -3.33 0.98 1.17; N -1.68 -3.03 1.18; N 0.37 0.57 3.62; O 1.37 1.87 -2.89; Si 1.51 -2.34 2.50; Si 1.05 0.48 -3.65; Si 2.79 2.63 0.33; N -0.01 -2.14 3.28; O 3.12 2.10 -1.14; O -2.93 1.79 -1.95; O -0.60 3.85 0.70; O 2.70 -2.64 -1.24"}}, "cell 5": {"energy_above_the_free_gas_eV": {"r²SCAN+rVV10": -0.04, "rev-vdW-DF2": -0.05, "PBE0-D3(BJ)": -0.04, "r²SCAN": 0.01}, "r²SCAN+rVV10": {"zero-point_energy_above_the_free_gas's_eV": 0.02, "gas's_wavenumbers_per_cm": [70, 110, 150], "nearest_contacts_Å": "He···O 2.87, He···O 2.92, He···O 3.02, He···O 3.04, He···N 3.17, He···O 3.21", "gas's_Bader_charge": -0.01, "from_its_centre_to_the_untouched_film's_nearest_atom_Å": 2.86, "film's_largest_move_Å": "O 0.01", "film's_strain_energy_eV": 0.0, "film's_bonds_changed": "none", "film's_atoms_within_4_Å_of_that_centre": "O -1.80 1.76 -1.36; O 2.38 1.68 0.17; O 0.72 -2.91 -0.34; O 1.27 1.17 2.50; N 1.21 -1.50 2.52; O 2.01 0.24 -2.49; O 0.23 3.21 -0.30; Si 0.54 -0.06 3.24; O -3.32 -0.17 -0.40; Si -2.84 0.58 -1.77; O -1.11 -0.02 3.23; Si 2.70 1.42 1.77; Si 1.87 2.95 -0.65; O -2.25 -0.61 -2.71; O 3.03 -2.06 0.44; Si -1.29 3.28 -1.13; Si 2.30 -2.90 -0.67; Si 2.86 -1.51 1.94; Si -0.24 -3.96 0.44"}}}, "run_times": ["r²SCAN+rVV10 relaxation and vibrations of the free gas, in VASP (1 atoms): 45 s on 16 vCPUs (AMD EPYC).", "single points in r²SCAN+rVV10, then rev-vdW-DF2, then r²SCAN, then PBE0-D3(BJ), in VASP, 16 runs (1 to 111 atoms): 185 to 1,635 s each on 16 vCPUs (AMD EPYC, Intel Xeon).", "r²SCAN+rVV10 relaxation of the film alone, in VASP, 5 runs (110 atoms): 214 to 316 s each on 16 vCPUs (AMD EPYC, Intel Xeon).", "the search for sites and paths with the learned potential PET-MAD-S 1.6, 5 runs (111 atoms): 373 to 1,457 s each on 16 vCPUs (AMD EPYC, Intel Xeon).", "r²SCAN+rVV10 relaxation of the gas at a site, in VASP, 20 runs (111 atoms): 141 to 1,168 s each on 16 vCPUs (AMD EPYC, Intel Xeon).", "r²SCAN+rVV10 search for the saddle at a top, in VASP, 16 runs (111 atoms): 252 to 1,132 s each on 16 vCPUs (AMD EPYC, Intel Xeon).", "r²SCAN+rVV10 relaxations from both sides of the highest top, in VASP, 5 runs (111 atoms): 743 to 1,537 s each on 16 vCPUs (AMD EPYC).", "single points in r²SCAN+rVV10, in VASP, 10 runs (110 atoms): 192 to 343 s each on 16 vCPUs (AMD EPYC, Intel Xeon).", "r²SCAN+rVV10 vibrations of the gas in the held film, in VASP, 10 runs (111 atoms): 247 to 489 s each on 16 vCPUs (AMD EPYC, Intel Xeon)."]}